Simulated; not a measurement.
{"property": "core-level binding energies and their shifts (XPS)", "surface": "Si(100)-(2×1), with one H on each dimer atom", "species": "What this step leaves on the surface.", "step": "Ligand exchange on a hydrogen-ended face, on Si(100)-(2×1), with one H on each dimer atom: Ru(EtCp)(dmpd) binds at Si–H and loses dmpd as Hdmpd", "equation": "Si–H* + Ru(EtCp)(dmpd) → Si–Ru(EtCp)* + Hdmpd", "notation": "A star marks what is bound to the surface. EtCp is ethylcyclopentadienyl and dmpd is 2,4-dimethylpentadienyl.", "molecules": ["Ru(EtCp)(dmpd), (2,4-dimethylpentadienyl)(ethylcyclopentadienyl)ruthenium (DER)", "Hdmpd, 2,4-dimethyl-1,3-pentadiene"], "structure_from": "r²SCAN+rVV10 in our DFT code relaxed it, after a search with a learned potential. Nothing here shows that the step occurs, and the product may have lower forms.", "series": ["Core levels after a step on several surfaces: Ru(EtCp)(dmpd) binds at X–H and loses dmpd as Hdmpd, changing the surface"], "slab": "The slab was cut from the bulk crystal, with 7 atomic layers and an H-capped back. The lowest 2 layers and their H are held. Here its cell has 56 Si, 32 H, Ru and 7 C in all, on 1.18 nm², which makes 0.85 of the added species per nm². This is the flat monohydride, whereas a wafer that was last cleaned in HF is rougher and richer in H.", "definition": "A binding energy is the energy that takes one electron out of that atom's core shell, with the other electrons relaxed and the nuclei held, as in the main line of an X-ray photoelectron spectrum (XPS). It counts from the clean face's vacuum level, with the substrate's own lines held where they are on the clean face, as spectra are aligned in practice. A measured spectrum counts from the sample's Fermi level, and so lies several eV lower, so it's the distances between the lines here, the substrate's included, that compare with one. A shift is this line less the other, so that a positive one is a higher binding energy. Its initial-state part is the change in the depth of the shell's Kohn–Sham level without a hole, and its final-state part is the rest, which is negative where the hole is better screened. Satellites, multiplets and vibrations are left out.", "method": "Plane-wave PAW DFT in VASP 6.6.1, in r²SCAN, HSE06 and PBEsol, all on that one structure, with a cutoff of 450 eV, real-space projectors, Gaussian smearing of 0.05 eV, a shifted 2×2 mesh, and the Coulomb kernel cut off across the vacuum. The PAW files are Si_GW, H, Ru and C. Each energy is the difference of two self-consistent total energies, with and without the hole (ΔSCF). The hole is spherical and has no spin, and the rest of the core is frozen. The runs have no spin. The electron leaves the slab. Our own classical correction turns the thin slab, with a hole in every cell, into a thick solid with one hole. It treats the hole as a charge in a layered dielectric (after Komsa and Pasquarello, Phys. Rev. Lett. 110, 095505, 2013), whose permittivity is the slab's own answer to a field in r²SCAN. With a hole the bands' fillings are held, with few or no empty bands, so VASP's warnings of too few bands and of their order are expected. The energy is minimised until a step gains under 3 meV, or for at most 16 steps (twice, if those still gain over 30), in PBEsol from the ground state's orbitals, and then in each other functional from the last one's. That aims at the state which grows out of the ground state, though where the hole pulls an empty level down, electrons can drift into it. HSE06 took one point of that mesh, plus r²SCAN's change from there to the whole mesh. Charges are Bader's, from critic2, and count the hole's own. They're only a rough guide to a shift, since a hole makes its atom's basin swell, and the border between two atoms of one element moves easily. So a species' gain of Bader electrons overstates what the hole draws from the slab, most of all where its atom is bonded to the surface. A bond here is a distance within about 0.4 Å of the sum of two covalent radii.", "scale": "The calculation gives only differences, so each functional is made to match one measured line of each element, which no shift depends on: Ru 3d5/2 at 280 eV from the Fermi level in ruthenium (as given by the X-Ray Data Booklet), with HSE06 made to match r²SCAN on RuCp2 gas instead; C 1s at 290.84 eV in CH4 gas (as given by Wang and Chong, 2025); Si 2p3/2 at 107.1 eV in SiH4 gas (our estimate from the 107.3 eV that Ozaki et al., 2016 give for Si 2p, which we take for the doublet's centre). ", "known_errors": "Our lab check was on bare and ended faces of Si, Ge, diamond and SiC, small organic molecules on Si and Ge, and bare III–V faces. r²SCAN missed 31 measured shifts between two lines of one element in one sample by 0.12 eV on average, or 25% of their mean size (HSE06 by 0.12 eV and PBEsol by 0.14 eV), and by 0.6 at most, and had the right sign in 24 of the 25 of 0.2 eV or more. It missed 6 distances between lines of unlike elements by 0.17 eV on average, or 0.06% (HSE06 by 0.16 eV and PBEsol by 0.24 eV), and by 0.3 at most. In a change of those from one species or surface to another it missed by 0.23 eV, or 25% of the changes' mean size. That met our own marks. It had no case like this one, with such a species on this sort of substrate, so these values' errors may be larger. A transition metal's own line in a compound is less sure: r²SCAN missed 6 measured shifts of Ti, Cr, Fe and Co between gases by 0.45 eV on average, or 18% (HSE06 by 0.30 eV). The scale of Ru is set in a metallic crystal, and carries over to other materials less well. On such scales r²SCAN's binding energies of gases were off from measurements by -0.1 to +0.1 eV for Sn, -1.2 to -0.3 eV for Ti, -1.1 to -0.3 eV for Cr, +0.3 to +0.4 eV for Fe and +0.2 to +0.9 eV for Co (at most 0.3%), and no other element was tested. A distance between such a line and another element's has that error too, and shifts between like compounds should be surer. On the molecules by which we chose the PAW files, r²SCAN's shifts differed on average from those of all-electron PySCF, whose whole core relaxes, by 0.34 eV for Ru (5%; 3 molecules; 0.07 eV in the final-state part alone), 0.05 eV for C (1%; 10 molecules; 0.03 eV in the final-state part alone) and 0.18 eV for Si (7%; 6 molecules; 0.11 eV in the final-state part alone). In tests on a few insulators and semiconductors, a line moved by 0.03 eV on average and 0.16 at most with the holes twice as far apart, at the same coverage (21 holes, in PBEsol); by 0.03 eV on average and 0.10 at most with a thicker slab (9 holes, in PBEsol); by 0.01 eV on average and 0.08 at most with a finer k-mesh (15 holes, in PBEsol); by 0.03 eV on average and 0.13 at most with a cutoff of 600 eV and exact projectors (9 holes, in r²SCAN). No shift of a surface species from a free molecule was checked against measurements, and such a one also has the error of the face's vacuum level. The lines are for this coverage, and include the field of the species in the other cells. In three PBEsol tests outside metals, a quarter of the coverage moved a line by 0.14 to 0.37 eV, or 14 to 27% of the species' change to the vacuum level. A line also depends on its structure: bonds 0.02 Å shorter moved one molecule's Hf 4f by 0.22 eV.", "substrate": {"about": "Its own lines are of a hole on one atom near the clean slab's middle, which is only 4 Å under its outermost atoms, moved by their initial-state shifts to the mean of that element's atoms there.", "binding_energy_eV": {"Si 2p3/2": {"r²SCAN": 103.85, "HSE06": 103.91, "PBEsol": 103.99}}, "standard_deviation_of_those_atoms'_levels_in_r²SCAN_eV": {"Si": 0.17}, "electronic_permittivity_in_the_slab's_middle_in_r²SCAN": 11.8, "change_of_the_vacuum_level_from_the_clean_face's_in_r²SCAN_eV": -0.85}, "lines": [{"line": "Ru 3d5/2", "atom": "Ru1", "which_is": "Ru in C7H10Ru, bonded to H and 5 C, and to 2 Si of the surface", "atoms_like_it_with_itself": 1, "bond_lengths_ang": {"H": [1.72], "C": [2.12, 2.14, 2.17, 2.2, 2.21], "surface Si": [2.41, 2.5]}, "height_over_the_clean_face's_outermost_heavy_atom_ang": 2.1, "doubt": "Its energy was slow to settle, probably as electrons drifted into a level that the hole pulls down. So every functional's value may include some or all of that transfer, and a measured line may be split, or lie higher. ", "binding_energy_eV": {"r²SCAN": 284.7, "HSE06": 284.67, "PBEsol": 284.51}, "shifts": [{"from": "free Ru(EtCp)(dmpd)'s Ru bonded to 10 C", "eV": {"r²SCAN": -0.91, "HSE06": -0.95, "PBEsol": -1.03}, "initial-state_part_in_r²SCAN_eV": 0.92, "final-state_part_in_r²SCAN_eV": -1.83}], "in_r²SCAN": {"bader_charge_without_and_with_the_hole_e": [0.21, -0.05], "species'_gain_of_bader_electrons_with_the_hole": 0.67, "correction_for_the_hole's_images_already_included_eV": 2.72}}, {"line": "C 1s", "atom": "C2", "which_is": "C in C7H10Ru, bonded to H, 2 C and Ru", "atoms_like_it_with_itself": 4, "bond_lengths_ang": {"H": [1.08], "C": [1.42, 1.44], "Ru": [2.14]}, "height_over_the_clean_face's_outermost_heavy_atom_ang": 3.2, "binding_energy_eV": {"r²SCAN": 289.72, "HSE06": 289.83, "PBEsol": 289.71}, "shifts": [{"from": "free Ru(EtCp)(dmpd)'s C bonded to H, 2 C and Ru (the mean of 4 such atoms, at 289.85 eV in r²SCAN, which lie from 289.78 to 289.94)", "eV": {"r²SCAN": -0.13, "HSE06": -0.1, "PBEsol": -0.27}, "initial-state_part_in_r²SCAN_eV": 1.31, "final-state_part_in_r²SCAN_eV": -1.44}], "in_r²SCAN": {"bader_charge_without_and_with_the_hole_e": [-0.09, -1.2], "species'_gain_of_bader_electrons_with_the_hole": 0.43, "range_of_the_like_atoms'_initial-state_shifts_from_this_one_eV": [-0.02, 0.08], "correction_for_the_hole's_images_already_included_eV": 2.87}}, {"line": "C 1s", "atom": "C3", "which_is": "C in C7H10Ru, bonded to 3 C and Ru", "atoms_like_it_with_itself": 1, "bond_lengths_ang": {"C": [1.42, 1.45, 1.49], "Ru": [2.17]}, "height_over_the_clean_face's_outermost_heavy_atom_ang": 3.7, "doubt": "Its energy was slow to settle, probably as electrons drifted into a level that the hole pulls down. So every functional's value may include some or all of that transfer, and a measured line may be split, or lie higher. ", "binding_energy_eV": {"r²SCAN": 289.79, "HSE06": 289.91, "PBEsol": 289.84}, "shifts": [{"from": "free Ru(EtCp)(dmpd)'s C bonded to 3 C and Ru (the one at 290.13 eV in r²SCAN, 1.42, 1.43, 1.50 and 2.23 Å from its heavy neighbours)", "eV": {"r²SCAN": -0.35, "HSE06": -0.32, "PBEsol": -0.46}, "initial-state_part_in_r²SCAN_eV": 1.16, "final-state_part_in_r²SCAN_eV": -1.51}], "in_r²SCAN": {"bader_charge_without_and_with_the_hole_e": [-0.07, -1.18], "species'_gain_of_bader_electrons_with_the_hole": 0.45, "correction_for_the_hole's_images_already_included_eV": 2.91}}, {"line": "C 1s", "atom": "C4", "which_is": "C in C7H10Ru, bonded to 3 H and C", "atoms_like_it_with_itself": 1, "bond_lengths_ang": {"H": [1.09, 1.09, 1.09], "C": [1.52]}, "height_over_the_clean_face's_outermost_heavy_atom_ang": 3.0, "binding_energy_eV": {"r²SCAN": 289.7, "HSE06": 289.71, "PBEsol": 289.63}, "shifts": [{"from": "free Ru(EtCp)(dmpd)'s C bonded to 3 H and C (the one at 290.23 eV in r²SCAN, 1.52 Å from its heavy neighbour)", "eV": {"r²SCAN": -0.53, "HSE06": -0.52, "PBEsol": -0.62}, "initial-state_part_in_r²SCAN_eV": 0.81, "final-state_part_in_r²SCAN_eV": -1.34}], "in_r²SCAN": {"bader_charge_without_and_with_the_hole_e": [-0.04, -1.15], "species'_gain_of_bader_electrons_with_the_hole": 0.17, "correction_for_the_hole's_images_already_included_eV": 3.0}}, {"line": "C 1s", "atom": "C5", "which_is": "C in C7H10Ru, bonded to 2 H and 2 C", "atoms_like_it_with_itself": 1, "bond_lengths_ang": {"H": [1.1, 1.1], "C": [1.49, 1.52]}, "height_over_the_clean_face's_outermost_heavy_atom_ang": 3.9, "binding_energy_eV": {"r²SCAN": 290.21, "HSE06": 290.24, "PBEsol": 290.16}, "shifts": [{"from": "free Ru(EtCp)(dmpd)'s C bonded to 2 H and 2 C", "eV": {"r²SCAN": -0.29, "HSE06": -0.28, "PBEsol": -0.39}, "initial-state_part_in_r²SCAN_eV": 0.96, "final-state_part_in_r²SCAN_eV": -1.25}], "in_r²SCAN": {"bader_charge_without_and_with_the_hole_e": [0.1, -1.07], "species'_gain_of_bader_electrons_with_the_hole": 0.28, "correction_for_the_hole's_images_already_included_eV": 3.11}}, {"line": "Si 2p3/2", "atom": "Si6", "which_is": "surface Si bonded to H and 3 Si, and to Ru of the species", "atoms_like_it_with_itself": 1, "bond_lengths_ang": {"H": [1.71], "Si": [2.33, 2.33, 2.34], "species Ru": [2.5]}, "height_over_the_clean_face's_outermost_heavy_atom_ang": -0.2, "binding_energy_eV": {"r²SCAN": 103.95, "HSE06": 104.04, "PBEsol": 104.06}, "shifts": [{"from": "the substrate's own line", "eV": {"r²SCAN": 0.1, "HSE06": 0.13, "PBEsol": 0.07}, "initial-state_part_in_r²SCAN_eV": 0.09, "final-state_part_in_r²SCAN_eV": 0.01}], "in_r²SCAN": {"bader_charge_without_and_with_the_hole_e": [0.21, -1.04], "correction_for_the_hole's_images_already_included_eV": 2.56}}, {"line": "Si 2p3/2", "atom": "Si7", "which_is": "surface Si bonded to 3 Si, and to Ru of the species", "atoms_like_it_with_itself": 1, "bond_lengths_ang": {"Si": [2.33, 2.34, 2.35], "species Ru": [2.41]}, "height_over_the_clean_face's_outermost_heavy_atom_ang": 0.0, "binding_energy_eV": {"r²SCAN": 103.35, "HSE06": 103.39, "PBEsol": 103.55}, "shifts": [{"from": "the substrate's own line", "eV": {"r²SCAN": -0.5, "HSE06": -0.52, "PBEsol": -0.44}, "initial-state_part_in_r²SCAN_eV": -0.41, "final-state_part_in_r²SCAN_eV": -0.09}], "in_r²SCAN": {"bader_charge_without_and_with_the_hole_e": [0.12, -1.26], "correction_for_the_hole's_images_already_included_eV": 2.57}}], "agreement_of_the_functionals": {"shifts_whose_sign_they_agree_on": 5, "shifts_whose_sign_they_disagree_on": 0, "other_shifts_within_0.1_eV_of_zero_in_one_or_more": 2, "their_mean_span": "0.11 eV, or 27% of the shifts' mean size"}, "clean_face's_top_atoms'_binding_energies_in_r²SCAN_eV": ["Si bonded to H and 3 Si, 0.0 Å deep: 104.12", "Si bonded to 4 Si, 1.2 Å deep: 103.87"], "structure": {"about": "In Å, with z along the outward normal. The atoms with lines are numbered, and the rest of the species and the slab's nearest atoms follow.", "cell_ang": [[10.872, 0.0, 0.0], [0.0, 10.872, 0.0], [0.0, 0.0, 24.0]], "atoms": ["Ru1 0.00 0.00 0.00", "C2 -1.82 0.31 1.10", "C3 -0.80 1.12 1.68", "C4 -1.73 3.35 0.91", "C5 -0.78 2.61 1.83", "Si6 0.68 -0.92 -2.22", "Si7 -0.95 0.73 -2.09", "H 1.10 -1.19 -0.58", "C 0.22 0.22 2.18", "C -0.16 -1.11 1.90", "C -1.40 -1.07 1.17", "H -2.73 0.66 0.63", "H -1.02 2.84 2.88", "H 0.25 2.95 1.68", "H -2.77 3.07 1.09", "H -1.50 3.14 -0.14", "H -1.66 4.43 1.06", "H 1.14 0.53 2.66", "H 0.41 -2.00 2.13", "H -1.96 -1.92 0.82", "Si -0.18 -2.81 -3.27", "Si -2.75 -0.20 -3.26", "Si 2.56 -0.03 -3.29", "Si -0.01 2.51 -3.29", "H -4.32 4.08 -0.67", "H -4.07 -1.65 -0.65", "H -1.61 -4.09 -0.65", "H 1.38 3.83 -0.66", "Si -3.68 -2.00 -2.05", "Si -1.47 -1.50 -4.75", "Si -1.98 -3.71 -2.05", "Si 1.28 1.24 -4.78"]}, "run_times": ["the ground state of a slab in VASP, in PBEsol and then r²SCAN, with its answer to a field (96 atoms): 451 s on 16 vCPUs (AMD EPYC).", "the ground state of a slab in VASP, in PBEsol and then r²SCAN and then HSE06 (96 atoms): 402 s on 16 vCPUs (Intel Xeon).", "a core hole of a slab in VASP, in PBEsol and then r²SCAN, 7 runs (96 atoms): 258 to 640 s each on 16 vCPUs (AMD EPYC, Intel Xeon).", "a core hole of a slab in VASP, in PBEsol and then r²SCAN and then HSE06, 7 runs (96 atoms): 300 to 656 s each on 16 vCPUs (AMD EPYC, Intel Xeon)."]}